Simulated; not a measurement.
{"material": "amorphous SiO₂/largely crystalline HfO₂ with an oxide layer of 75% Ta and 25% Mg", "family": "dipole layers between amorphous silica and largely crystalline hafnia", "design": {"dopant": "Mg", "codopant": "Ta", "share": 75}, "added_cations_1e14_per_cm2": {"Mg": 1.81, "Ta": 5.44}, "method": "Learned potentials made this structure. NEP89 quenched the two films, and PET-MAD relaxed them, and then, with every mass set to 25 u, melted the middle of the stack at 5000 K, held it at 3200 K for 4.5 ps, cooled it to 1400 K in 9 ps and then to 100 K, and relaxed it. r²SCAN at 500 eV (PAW, Γ point, dipole correction) then relaxed it for up to 12 steps, towards 0.12 eV/Å. Atoms tagged 0 stayed where the potentials put them, and those tagged 2 moved as one body. The undoped stacks' and crystalline oxides' values were calculated beforehand in the DFT code, with the same PAW files. A threshold shift is the vacuum step of a blank, which is the same stack with a layer of HfO₂, less this stack's.", "check_against_measurements": "This method missed its check: for six elements, differences between mean shifts were 0.32 V off, where 0.25 was allowed and predicting no change gives 0.44. That supports a large change's direction, and not its size. The other quantities are unchecked.", "limits": "There is no silicon channel, gate metal or fixed charge, and the layer was put at the interface by hand. The potentials have no explicit long-range electrostatics. PET-MAD's energies favour large dipoles more than r²SCAN's do, so it probably exaggerates differences between layers. The slab's free faces can set its gap. The melt's height is fixed by an assumed volume for each oxide, which the added thickness mostly repeats.", "note": "This is one small glass. Its step scatters from glass to glass by 0.6 to 1.2 V, depending on the layer, so only the mean of many is a prediction. A state's shares are as the DFT code divides it among the atoms, and another division would give other shares.", "zero_of_the_shifts": "The blank only adds HfO₂ to HfO₂, which should shift nothing, yet its vacuum step lies 0.26 ± 0.05 V from that of the stack with no layer, for an unknown cause. So the zero of these shifts is unsure by about that much, and those from the blank were mostly more negative than the measured ones. This layer's mean shift is negative from the blank and positive from the stack with no layer, so the calculation doesn't show which way it moves a threshold.", "threshold_shift_of_all_cells_V": {"mean": -0.148, "standard_error": 0.067, "cells": 127, "mean_from_the_stack_with_no_layer": 0.116}, "r2SCAN": {"vacuum_step_hafnia_less_silica_eV": -2.243, "slab_gap_eV": 2.173, "highest_filled_state_shares": {"O": 0.95, "Si": 0.05, "Hf": 0.0, "Ta": 0.0, "Mg": 0.0}, "lowest_empty_state_shares": {"O": 0.37, "Si": 0.0, "Hf": 0.08, "Ta": 0.54, "Mg": 0.0}, "threshold_shift_V": 0.723, "largest_force_left_eV_per_angstrom": 0.076, "dopants": {"Mg": {"effective_coordination_number": 4.69, "oxygen_bond_angstrom": 2.058, "share_of_its_oxygens_on_Si": 0.44, "share_of_its_oxygens_on_Hf": 0.33}, "Ta": {"effective_coordination_number": 4.96, "oxygen_bond_angstrom": 1.941, "share_of_its_oxygens_on_Si": 0.29, "share_of_its_oxygens_on_Hf": 0.61}}, "Si_O_Si_bridges": 43, "oxygens_on_one_Si": 11, "O_O_bonds": 0}, "structure_from_the_learned_potentials": {"cell_angstrom": [10.5, 10.5, 30.0], "elements": "O Si O Si O O O Si O O Si Si O O Si Si O Si O Si O O O O O O Si O O Si Si O Si O O O O O O O O O Si O Si Si Si Si O O O O O O O O Si Si O O O O Si Si O O Si O O O O Si O O Hf O Hf O O O O O O O Hf Hf O Hf O O O O O O O O O O O Hf O Hf O O O Hf Hf O Hf O Hf O O O O Hf O O O O O Hf Hf Hf O Hf O Hf O O O O O Hf Hf O Hf Hf Hf O Hf O Hf O O O O O Ta Mg Ta Ta O Ta O Mg Ta O O Ta O O O O O O O O O", "tags": "1001101011100111000101100011100111001000000110010111100010001011001111101211211111111112221221112222222121112221222121212221111122212112222111221111111111111111111111111", "positions_angstrom": [[5.624, 1.221, 12.688], [8.084, 5.656, 6.898], [2.458, 1.23, 8.094], [0.523, 1.555, 12.141], [4.096, 6.108, 10.221], [4.621, 7.228, 5.803], [2.482, 3.102, 10.134], [8.967, 0.831, 7.482], [6.305, 5.391, 15.806], [5.842, 8.348, 10.969], [2.833, 3.353, 11.683], [7.81, 8.662, 7.099], [7.625, 8.585, 8.732], [8.374, 6.832, 10.882], [3.098, 6.288, 11.493], [6.725, 9.342, 9.957], [8.011, 5.58, 8.526], [2.859, 3.557, 6.065], [8.404, 7.239, 6.571], [0.028, 6.601, 14.812], [5.014, 1.647, 7.54], [8.388, 8.746, 13.05], [9.883, 2.728, 12.167], [6.356, 9.006, 6.467], [0.539, 3.223, 8.262], [4.599, 8.04, 8.266], [5.776, 2.406, 11.569], [9.179, 4.426, 10.48], [6.43, 6.919, 13.212], [5.016, 5.669, 6.217], [3.93, 6.607, 8.692], [7.54, 10.293, 10.995], [1.238, 7.405, 9.516], [2.502, 4.899, 12.065], [9.648, 1.973, 6.533], [4.716, 5.544, 7.795], [0.914, 0.949, 10.662], [10.43, 6.488, 9.25], [6.643, 5.344, 6.133], [5.637, 10.237, 9.056], [2.336, 6.854, 8.45], [2.965, 3.714, 7.676], [6.07, 1.26, 8.687], [7.204, 3.12, 11.776], [5.377, 8.04, 12.491], [10.417, 3.417, 6.744], [4.815, 8.59, 6.737], [8.83, 10.139, 12.272], [9.85, 0.458, 8.776], [9.748, 9.444, 11.044], [8.095, 0.766, 13.284], [1.923, 2.335, 12.591], [1.847, 7.185, 11.013], [3.967, 4.629, 5.47], [7.546, 1.38, 8.04], [0.984, 8.976, 9.342], [6.713, 1.177, 13.903], [3.644, 0.997, 6.952], [3.87, 9.921, 6.522], [9.304, 4.615, 6.513], [4.439, 3.275, 11.916], [1.226, 3.705, 5.761], [9.031, 5.838, 9.738], [8.688, 3.758, 11.88], [8.76, 9.914, 6.694], [3.258, 1.998, 5.705], [0.129, 10.201, 9.953], [4.031, 7.019, 12.619], [5.743, 2.141, 9.987], [8.466, 4.94, 12.968], [10.022, 3.382, 19.235], [2.073, 2.758, 8.628], [5.367, 9.849, 17.325], [3.197, 9.136, 22.708], [5.272, 3.638, 15.622], [8.187, 7.84, 20.836], [1.445, 8.022, 22.994], [3.252, 7.939, 18.769], [8.214, 5.068, 20.902], [0.86, 1.208, 18.246], [1.602, 7.917, 20.876], [6.667, 4.902, 18.628], [5.005, 2.629, 20.794], [3.974, 7.75, 15.846], [5.05, 9.002, 19.154], [3.055, 6.509, 20.408], [4.707, 5.213, 20.215], [10.196, 0.109, 24.097], [8.444, 4.206, 24.523], [4.943, 4.206, 24.53], [3.794, 4.76, 14.813], [8.447, 1.4, 24.472], [1.448, 9.46, 24.52], [3.427, 2.44, 18.746], [6.604, 2.646, 14.628], [8.204, 9.024, 17.008], [10.195, 9.136, 22.707], [8.444, 9.458, 24.523], [4.945, 6.649, 24.473], [3.197, 5.356, 24.099], [10.192, 1.359, 22.512], [3.197, 0.105, 24.099], [1.442, 6.65, 24.466], [8.468, 1.959, 20.802], [1.441, 1.402, 24.469], [1.442, 9.275, 19.482], [10.426, 1.433, 20.4], [9.197, 6.462, 18.669], [6.696, 0.107, 24.099], [3.198, 3.886, 22.708], [8.444, 2.771, 22.997], [9.933, 9.916, 19.711], [6.691, 3.887, 22.709], [3.197, 1.359, 22.517], [4.946, 9.457, 24.526], [7.924, 5.744, 16.992], [6.69, 6.61, 22.517], [4.26, 4.313, 17.359], [6.693, 9.138, 22.707], [1.522, 2.606, 20.902], [10.195, 6.608, 22.512], [8.444, 8.022, 22.996], [6.694, 5.355, 24.101], [9.981, 5.237, 20.119], [2.179, 6.079, 17.162], [10.006, 2.665, 17.402], [4.961, 0.023, 20.5], [8.642, 8.52, 19.035], [1.448, 4.208, 24.522], [3.196, 6.609, 22.515], [4.949, 1.4, 24.475], [7.216, 10.202, 19.121], [8.447, 6.647, 24.467], [3.201, 1.32, 20.469], [6.712, 6.313, 20.397], [10.196, 3.884, 22.708], [4.945, 8.019, 22.998], [1.447, 2.77, 22.995], [10.196, 5.356, 24.096], [1.5, 5.386, 20.147], [6.634, 1.274, 20.362], [10.215, 6.827, 13.27], [4.944, 2.769, 22.999], [6.694, 1.361, 22.515], [9.13, 6.631, 15.628], [0.89, 5.182, 15.028], [4.974, 7.717, 20.832], [3.959, 2.031, 16.116], [2.281, 8.094, 16.665], [4.981, 6.539, 14.644], [2.337, 4.649, 16.069], [2.672, 1.287, 17.317], [1.138, 7.717, 15.248], [8.368, 6.881, 12.726], [8.584, 1.335, 17.082], [4.645, 9.635, 15.385], [7.204, 0.025, 17.053], [1.486, 2.988, 16.617], [2.663, 10.07, 16.327], [5.118, 3.767, 18.972], [10.37, 0.324, 12.929], [6.428, 0.242, 15.257], [5.075, 9.128, 13.578], [6.241, 2.238, 18.577], [3.08, 10.474, 18.814], [8.936, 4.153, 16.742], [6.628, 7.621, 18.762], [1.548, 0.184, 20.879], [0.747, 8.467, 17.809]]}, "structure_after_r2SCAN": {"cell_angstrom": [10.5, 10.5, 30.0], "elements": "O Si O Si O O O Si O O Si Si O O Si Si O Si O Si O O O O O O Si O O Si Si O Si O O O O O O O O O Si O Si Si Si Si O O O O O O O O Si Si O O O O Si Si O O Si O O O O Si O O Hf O Hf O O O O O O O Hf Hf O Hf O O O O O O O O O O O Hf O Hf O O O Hf Hf O Hf O Hf O O O O Hf O O O O O Hf Hf Hf O Hf O Hf O O O O O Hf Hf O Hf Hf Hf O Hf O Hf O O O O O Ta Mg Ta Ta O Ta O Mg Ta O O Ta O O O O O O O O O", "tags": "1001101011100111000101100011100111001000000110010111100010001011001111101211211111111112221221112222222121112221222121212221111122212112222111221111111111111111111111111", "positions_angstrom": [[5.653, 1.23, 12.659], [8.084, 5.656, 6.898], [2.458, 1.23, 8.094], [0.552, 1.55, 12.138], [4.094, 6.073, 10.209], [4.621, 7.228, 5.803], [2.49, 3.091, 10.134], [8.967, 0.831, 7.482], [6.375, 5.303, 15.676], [5.829, 8.29, 10.898], [2.849, 3.345, 11.677], [7.81, 8.662, 7.099], [7.625, 8.585, 8.732], [8.37, 6.828, 10.876], [3.098, 6.269, 11.473], [6.721, 9.323, 9.942], [8.011, 5.58, 8.526], [2.859, 3.557, 6.065], [8.404, 7.239, 6.571], [0.129, 6.474, 14.606], [5.014, 1.647, 7.54], [8.481, 8.724, 13.093], [9.909, 2.725, 12.176], [6.356, 9.006, 6.467], [0.539, 3.223, 8.262], [4.599, 8.04, 8.266], [5.797, 2.427, 11.554], [9.194, 4.424, 10.479], [6.458, 6.934, 13.169], [5.016, 5.669, 6.217], [3.93, 6.607, 8.692], [7.545, 10.217, 11.011], [1.241, 7.406, 9.512], [2.495, 4.888, 12.054], [9.648, 1.973, 6.533], [4.716, 5.544, 7.795], [0.927, 0.957, 10.653], [10.43, 6.488, 9.25], [6.643, 5.344, 6.133], [5.637, 10.237, 9.056], [2.336, 6.854, 8.45], [2.965, 3.714, 7.676], [6.07, 1.26, 8.687], [7.223, 3.137, 11.784], [5.383, 8.015, 12.425], [10.417, 3.417, 6.744], [4.815, 8.59, 6.737], [8.878, 10.102, 12.262], [9.85, 0.458, 8.776], [9.786, 9.445, 11.036], [8.155, 0.762, 13.214], [1.956, 2.324, 12.598], [1.864, 7.192, 11.006], [3.967, 4.629, 5.47], [7.546, 1.38, 8.04], [0.984, 8.976, 9.342], [6.768, 1.129, 13.835], [3.644, 0.997, 6.952], [3.87, 9.921, 6.522], [9.304, 4.615, 6.513], [4.457, 3.286, 11.913], [1.226, 3.705, 5.761], [9.036, 5.834, 9.732], [8.716, 3.758, 11.882], [8.76, 9.914, 6.694], [3.258, 1.998, 5.705], [0.148, 10.211, 9.938], [4.056, 6.969, 12.598], [5.764, 2.152, 9.982], [8.5, 4.932, 12.982], [10.122, 3.241, 19.045], [2.073, 2.758, 8.628], [5.455, 9.729, 17.192], [3.309, 8.998, 22.54], [5.346, 3.55, 15.516], [8.311, 7.7, 20.659], [1.556, 7.883, 22.826], [3.35, 7.792, 18.591], [8.339, 4.939, 20.738], [0.948, 1.079, 18.105], [1.729, 7.795, 20.715], [6.772, 4.77, 18.475], [5.115, 2.496, 20.636], [4.06, 7.647, 15.73], [5.159, 8.862, 19.005], [3.157, 6.375, 20.239], [4.807, 5.079, 20.07], [10.307, -0.03, 23.928], [8.556, 4.068, 24.354], [5.054, 4.067, 24.362], [3.87, 4.644, 14.662], [8.558, 1.262, 24.303], [1.559, 9.322, 24.352], [3.521, 2.31, 18.584], [6.734, 2.565, 14.615], [8.277, 8.847, 16.839], [10.306, 8.998, 22.539], [8.555, 9.32, 24.354], [5.056, 6.51, 24.305], [3.308, 5.218, 23.93], [10.304, 1.22, 22.344], [3.309, -0.033, 23.931], [1.554, 6.512, 24.297], [8.572, 1.832, 20.634], [1.552, 1.263, 24.301], [1.545, 9.156, 19.33], [10.527, 1.306, 20.222], [9.29, 6.321, 18.484], [6.807, -0.032, 23.931], [3.309, 3.748, 22.54], [8.555, 2.632, 22.828], [10.034, 9.796, 19.562], [6.803, 3.749, 22.541], [3.308, 1.221, 22.348], [5.057, 9.319, 24.358], [8.021, 5.648, 16.818], [6.801, 6.472, 22.349], [4.363, 4.202, 17.232], [6.804, 8.999, 22.538], [1.628, 2.475, 20.728], [10.306, 6.47, 22.344], [8.555, 7.883, 22.828], [6.805, 5.217, 23.932], [10.083, 5.086, 19.919], [2.244, 5.908, 16.968], [10.072, 2.535, 17.206], [5.072, -0.105, 20.333], [8.77, 8.394, 18.86], [1.559, 4.07, 24.354], [3.308, 6.471, 22.347], [5.06, 1.262, 24.307], [7.324, 10.056, 18.968], [8.558, 6.509, 24.298], [3.305, 1.189, 20.305], [6.834, 6.179, 20.23], [10.308, 3.746, 22.539], [5.056, 7.881, 22.83], [1.558, 2.632, 22.827], [10.308, 5.218, 23.928], [1.603, 5.262, 19.988], [6.742, 1.14, 20.189], [10.317, 6.776, 13.079], [5.056, 2.631, 22.831], [6.805, 1.223, 22.347], [9.217, 6.496, 15.41], [0.959, 5.036, 14.804], [5.077, 7.584, 20.669], [3.988, 1.948, 15.946], [2.363, 7.935, 16.534], [5.021, 6.421, 14.529], [2.383, 4.485, 15.858], [2.733, 1.166, 17.174], [1.241, 7.565, 15.101], [8.411, 6.868, 12.712], [8.675, 1.175, 16.982], [4.668, 9.571, 15.27], [7.298, -0.131, 16.898], [1.541, 2.828, 16.435], [2.733, 9.933, 16.207], [5.225, 3.641, 18.826], [10.43, 0.312, 12.938], [6.495, 0.136, 15.139], [5.066, 9.154, 13.451], [6.34, 2.107, 18.42], [3.178, 10.345, 18.669], [9.014, 4.038, 16.593], [6.736, 7.486, 18.606], [1.651, 0.053, 20.725], [0.818, 8.306, 17.68]]}, "run_times": ["melt and quench of 2 cells with the learned potential PET-MAD, 64 runs (169 atoms): 2,224 to 4,476 s each on 4 vCPUs (AMD EPYC, Intel Xeon).", "r²SCAN relaxation, 128 runs (169 atoms): 119 to 1,225 s each on 16 vCPUs (AMD EPYC, Intel Xeon).", "HSE06 single point, 4 runs (169 atoms): 440 to 830 s each on 16 vCPUs (AMD EPYC, Intel Xeon)."]}